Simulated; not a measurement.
{"formula": "Fe2CoSi", "space_group": "F-43m", "property": "magnetic moments under pressure", "method": {"name": "r²SCAN, from cells of slightly less and more volume with the shape and atoms relaxed, at 0 K", "program": "dft", "known_error": "In our tests of r²SCAN on three strongly magnetic metals, the net moment's fall with pressure was within 12% of the measured one in two of them, but three times too small in YFe₂, and in 29 crystals whose d ln m/d ln V was 1 or more, another meta-GGA found no magnetic order in half, and typically differed by a factor of two in the rest."}, "notes": ["Those differ slightly, which adds to the error of any difference between the runs, and can by itself fail a check.", "The remaining notes are on the crystal's structure and ground state.", "r²SCAN puts the magnetic metals Cr, Fe and Co too low in energy beside many of their compounds, so one that has been made can seem unstable, most of all where that element is among its competing phases.", "r²SCAN can give a metal moments that are too large, or that the real one lacks, and can choose the wrong order."], "values": {"log_moment_slope_with_log_volume": 1.3, "hydrostatic_bulk_modulus_GPa": 215}, "structure": {"cell": {"a": 5.566}, "sites": [["Fe", "4a", 0, 0, 0], ["Fe", "4c", 0.25, 0.25, 0.25], ["Co", "4b", 0.5, 0.5, 0.5], ["Si", "4d", 0.75, 0.75, 0.75]], "relaxed_in": "r²SCAN", "starting_structure": "a calculated one from the Materials Project"}, "ground_state": {"method": "r²SCAN", "program": "dft", "energy_above_hull_meV_per_atom": 13, "magnetic_order": "ferromagnetic"}, "notes_on_the_results": {"notes": ["With 2% less and more volume (steps of 0.02 in ln V), and the shape and atoms relaxed, in the same magnetic order, the pressure changes by +4.59 and −4.01 GPa, which is a bulk modulus of 215 GPa.", "The integral of the spin density's size, which is 1.51 μB per atom, changes by −2.36% when squeezed and by +2.84% when stretched, so d ln m/d ln V is 1.30. The net moment changes by −0.115 and +0.147 μB per formula unit."]}, "run_times": {"this_property": ["r²SCAN relaxation in a fixed cell, 2 runs (4 atoms, 17×17×17 k-mesh, spin-polarised, 1 step): 8 to 14 s each on 16 vCPUs (AMD EPYC).", "r²SCAN relaxation in a fixed cell (4 atoms, 17×17×17 k-mesh, spin-polarised, 1 step): 21 s on 16 vCPUs (AMD EPYC).", "Together these used 11 vCPU-minutes."]}}